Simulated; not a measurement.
{"formula": "Ba3Sr4Ag2", "space_group": "C2/m", "property": "Bader charges", "method": {"name": "r²SCAN, with Bader's analysis of the density", "program": "our DFT code", "known_error": "In our tests on over 100 crystals, our DFT code's and VASP's mean charges of an element differed by 0.01 e in the median, and by about 0.3 e at most, in perchlorates, where our DFT code's match a calculation with all the electrons."}, "notes": ["Sites are numbered by element in the order of the structure's list, and are given only where an element's atoms differ by 0.05 e or more.", "A Bader charge is not an oxidation state: in a salt it's usually smaller, and in an alloy it also counts how the atoms share the space.", "Our own script averages the atoms' charges, and gives any maximum of the density on a bond between two like atoms of a non-metal or metalloid to those atoms.", "Electrons between the atoms, as in an electride, count as an atom's unless the density has a maximum there.", "The remaining notes are on the crystal's structure and ground state.", "r²SCAN can give a metal moments that are too large, or that the real one lacks, and can choose the wrong order."], "caution": "The crystal's structure or ground state is in some doubt; see the notes after the results.", "values": {"mean_charges_e": {"Ba": 0.32, "Sr": 0.54, "Ag": -1.56}, "charges_of_unlike_sites_e": {"Ba1": 0.19, "Ba2": 0.39, "Sr1": 0.57, "Sr2": 0.51}, "mean_basin_volumes_Å3": {"Ba": 58.7, "Sr": 46.4, "Ag": 45.8}}, "structure": {"cell": {"a": 19.535, "b": 4.606, "c": 10.799, "beta": 111.07}, "sites": [["Ba", "2a", 0, 0, 0], ["Ba", "4i", 0.3812, 0, 0.218], ["Sr", "4i", 0.0955, 0, 0.4354], ["Sr", "4i", 0.301, 0, 0.7746], ["Ag", "4i", 0.2745, 0, 0.448]], "relaxed_in": "r²SCAN", "starting_structure": "a calculated one from the Alexandria database"}, "ground_state": {"method": "r²SCAN", "program": "our DFT code", "energy_above_hull_meV_per_atom": 29, "magnetic_order": "antiferromagnetic"}, "notes_on_the_results": {"notes": ["The remaining notes are on the crystal's structure and ground state.", "Against the structure on which the magnetic orders were first compared, the lowest one's relaxation strains the crystal by up to 2.4% and shifts atoms by up to 0.13 Å."]}, "run_times": {"this_property": ["Our DFT code, r²SCAN single point with Bader charges (18 atoms, 108 k-points, spin-polarised): 21 min on 16 vCPUs (AMD EPYC)."]}}